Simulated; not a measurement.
{"formula": "V2MoSe2S4", "space_group": "P3m1", "property": "phonon spectrum", "method": {"name": "harmonic phonons by finite displacements in r²SCAN+rVV10", "program": "Our DFT code for the forces and phonopy 4.13 for the interpolation, with our own scripts for the force constants and sums", "known_error": "In our tests of r²SCAN, 11 of 136 crystals with a measured structure had an imaginary mode, and in 7 crystals whose lowest mode was at 20i to 73i cm⁻¹, VASP's lay within 9 cm⁻¹ of it."}, "notes": ["The force constants are from frozen waves at 8 distinct wavevectors, on a superlattice that is at least 11 Å across. The softest waves were calculated again with more k-points.", "The electrons are smeared by 0.15 eV, which weakens any anomaly that comes from the Fermi surface.", "The zone's boundary is listed only where a wave doubles the cell.", "The forces are those of its calculated ferrimagnetic order at 0 K.", "The k-points can move a metal's low modes far: in our tests a denser mesh raised one by half in one metal, and made a large imaginary one real in another.", "The spectrum is that of this magnetic state, and weak moments that the real metal lacks could hide an instability.", "The dispersion's lines are in the reciprocal axes of the conventional cell, and run from Γ up to the wave that doubles the primitive cell. A point with * is interpolated, which is least sure for the lowest branches, and can make a real mode imaginary.", "A negative frequency is an imaginary one.", "The remaining notes are on the crystal's structure and ground state.", "r²SCAN+rVV10 can give a metal moments that are too large, or that the real one lacks, and can choose the wrong order."], "caution": "Some of these results are doubtful; see the notes after them.", "values": {"has_imaginary_modes": true, "most_imaginary_frequency_cm-1": -13, "most_imaginary_at": "A", "highest_frequency_cm-1": 435, "optical_frequencies_at_gamma_cm-1": [-6, -6, 27, 27, 39, 52, 170, 170, 202, 202, 206, 206, 245, 292, 292, 348, 348, 349, 349, 360, 382, 387, 434, 435], "frequencies_at_zone_boundary_cm-1": {"A": [-13, -13, 13, 13, 21, 26, 26, 28, 55, 170, 170, 202, 202, 206, 206, 245, 292, 292, 348, 348, 349, 349, 360, 382, 387, 434, 435], "M": [116, 143, 147, 151, 157, 166, 169, 190, 213, 233, 237, 241, 262, 264, 284, 288, 288, 304, 306, 307, 308, 328, 329, 334, 335, 408, 409], "L": [116, 144, 146, 151, 157, 166, 169, 190, 213, 233, 237, 241, 262, 264, 284, 288, 288, 304, 306, 307, 308, 328, 329, 334, 335, 408, 409]}, "dispersion_cm-1": {"(ζ, 0, 0)": {"ζ = 0": [-6, -6, 0, 0, 0, 27, 27, 39, 52, 170, 170, 202, 202, 206, 206, 245, 292, 292, 348, 348, 349, 349, 360, 382, 387, 434, 435], "ζ = 1/4*": [74, 85, 89, 92, 115, 118, 136, 181, 187, 188, 208, 221, 224, 226, 259, 260, 295, 301, 317, 318, 334, 345, 345, 382, 384, 401, 403], "ζ = 1/2": [116, 143, 147, 151, 157, 166, 169, 190, 213, 233, 237, 241, 262, 264, 284, 288, 288, 304, 306, 307, 308, 328, 329, 334, 335, 408, 409]}, "(ζ, ζ, 0)": {"ζ = 0": [-6, -6, 0, 0, 0, 27, 27, 39, 52, 170, 170, 202, 202, 206, 206, 245, 292, 292, 348, 348, 349, 349, 360, 382, 387, 434, 435], "ζ = 1/3": [130, 148, 158, 161, 168, 203, 215, 217, 223, 223, 245, 247, 271, 272, 275, 275, 286, 287, 290, 292, 294, 299, 307, 348, 349, 394, 395], "ζ = 1/2": [116, 143, 147, 151, 157, 166, 169, 190, 213, 233, 237, 241, 262, 264, 284, 288, 288, 304, 306, 307, 308, 328, 329, 334, 335, 408, 409]}, "(0, 0, ζ)": {"ζ = 0": [-6, -6, 0, 0, 0, 27, 27, 39, 52, 170, 170, 202, 202, 206, 206, 245, 292, 292, 348, 348, 349, 349, 360, 382, 387, 434, 435], "ζ = 1/4*": [-11, -11, 10, 10, 12, 26, 26, 35, 54, 170, 170, 202, 202, 206, 206, 245, 292, 292, 348, 348, 349, 349, 360, 382, 387, 434, 435], "ζ = 1/2": [-13, -13, 13, 13, 21, 26, 26, 28, 55, 170, 170, 202, 202, 206, 206, 245, 292, 292, 348, 348, 349, 349, 360, 382, 387, 434, 435]}}, "density_of_states": {"bin_width_cm-1": 25, "percent_of_modes": [0, 1, 2, 3, 5, 8, 6, 5, 10, 10, 5, 11, 11, 12, 1, 3, 6, 0], "percent_imaginary": "<0.1"}, "mean_frequency_cm-1": null, "zero_point_energy_meV_per_atom": null, "vibrational_entropy_J_per_K_mol_atoms": null, "isochoric_heat_capacity_J_per_K_mol_atoms": null}, "structure": {"cell": {"a": 3.221, "c": 19.275}, "sites": [["V", "1a", 0, 0, 0], ["V", "1b", "1/3", "2/3", 0.3143], ["Mo", "1a", 0, 0, 0.6426], ["Se", "1b", "1/3", "2/3", 0.555], ["Se", "1b", "1/3", "2/3", 0.7301], ["S", "1a", 0, 0, 0.2381], ["S", "1a", 0, 0, 0.3906], ["S", "1b", "1/3", "2/3", 0.0763], ["S", "1b", "1/3", "2/3", 0.9237]], "relaxed_in": "r²SCAN+rVV10", "starting_structure": "a calculated one from the Alexandria database"}, "ground_state": {"method": "r²SCAN+rVV10", "program": "our DFT code", "energy_above_hull_meV_per_atom": 56, "magnetic_order": "ferrimagnetic", "kind_of_order_is_decided_in_this_method": false}, "notes_on_the_results": {"notes": ["Those differ slightly, which adds to the error of any difference between the runs, and can by itself fail a check.", "There are imaginary modes at 2 of the 8 wavevectors that were calculated. The lowest calculated mode is 13i cm⁻¹ at A. It has 33% of its kinetic energy on S, 26% on V, 25% on Se and 15% on Mo, and moves the atoms mostly perpendicular to c. So in r²SCAN the crystal would distort at 0 K, but that functional can invent such a mode in a magnetic metal. In our test it gave a stable ferromagnet (hcp Co) a mode of about 250i cm⁻¹ in two codes, where PBEsol has a real one at 266 cm⁻¹.", "The sums over the modes don't count as values, since they need every mode to be real. With every imaginary mode taken as a real one of the same size, the sums over the zone give a mean frequency of 247 cm⁻¹, a zero-point energy of 46.0 meV per atom, and at 298 K an entropy of 24.6 and a heat capacity of 21.9 J/(K·mol of atoms).", "It's calculated as a metal, without LO–TO splitting, so if the real crystal has a gap, the top of each band of modes may be too low.", "The remaining notes are on the crystal's structure and ground state.", "The magnetic order is undecided, since the lowest states are too close to rank with confidence. Its opposed V moments are equal, as in an antiferromagnet, and it counts as ferrimagnetic only because no symmetry relates their sites.", "The ground state's bands, in r²SCAN+rVV10, touch or overlap only slightly, and that functional can close a real gap."]}, "run_times": {"this_property": ["Our DFT code, r²SCAN+rVV10 single point, 124 runs (spin-polarised): from 50 s (9 atoms, 1,728 k-points) to 12 min (54 atoms, 108 k-points) on 16 vCPUs, summing to 8.0 h.", "Our DFT code, r²SCAN+rVV10 single point, 11 runs (54 atoms, 108 k-points, spin-polarised): 68 to 92 min each on 16 vCPUs (AMD EPYC), summing to 15 h.", "phonopy, phonon spectrum and thermal properties from given force constants (9 atoms): 2 s on 4 vCPUs (AMD EPYC).", "phonopy, phonon density of states from given force constants (9 atoms): 2 s on 4 vCPUs (AMD EPYC).", "phonopy, phonon dispersion from given force constants (9 atoms): 1 s on 4 vCPUs (AMD EPYC).", "Together these used 364 vCPU-hours."]}}